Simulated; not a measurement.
{"formula": "Mg9In2Bi", "space_group": "P4/mmm", "property": "relaxed structure and formation energy", "method": {"name": "r²SCAN", "program": "dft", "known_error": "On alloys and other crystals with few anions or none in our tests, it missed measured formation enthalpies by 0.05 eV per atom and volumes by 1.5% on average. Its competing phases and elements may have used one too. Put on one zero, their energies agreed within 0.13 meV per atom in nine of ten, but about one magnetic run in fifty ended in another state."}, "notes": ["A learned potential took the relaxation's first steps, and DFT finished it. No distortion of lower symmetry was looked for, except any that an order of spins or orbitals brings, so the crystal may be unstable against one.", "The values with spin–orbit coupling rest on a further run, with no atom moved. All the others leave it out.", "The hull is built from a list of measured and predicted phases of these elements, in the same method. Most of those were relaxed by a learned potential and then loosely by DFT, which in a few left the potential's cell as it was.", "Without spin–orbit coupling, which lowers free atoms of Tl, Pb, Bi and Po, the cohesive energy is too high.", "The states at the Fermi level are averaged over about 0.1 eV.", "A label such as Mg1 counts that element's sites, in the structure's order.", "The formation energy is relative to hcp Mg, tetragonal In and rhombohedral Bi.", "Our list of phases has no other structure of this formula, so none was compared."], "structure": {"cell": {"a": 4.492, "c": 13.557}, "sites": [["Mg", "1a", 0, 0, 0], ["Mg", "2e", 0, 0.5, 0.5], ["Mg", "2g", 0, 0, 0.3376], ["Mg", "4i", 0, 0.5, 0.177], ["In", "2h", 0.5, 0.5, 0.3378], ["Bi", "1c", 0.5, 0.5, 0]], "relaxed_in": "r²SCAN", "before_relaxation": {"source": "a calculated one from the Alexandria database", "space_group": "P4/mmm", "cell": {"a": 4.525, "c": 13.687}, "sites": [["Mg", "1a", 0, 0, 0], ["Mg", "2e", 0, 0.5, 0.5], ["Mg", "2g", 0, 0, 0.3372], ["Mg", "4i", 0, 0.5, 0.1759], ["In", "2h", 0.5, 0.5, 0.337], ["Bi", "1c", 0.5, 0.5, 0]]}}, "values": {"formation_energy_eV_per_atom": -0.113, "energy_above_hull_meV_per_atom": 29, "cohesive_energy_eV_per_atom": 1.99, "band_gap_eV": 0.0, "states_at_fermi_level_per_eV_per_atom": 0.38, "unenhanced_sommerfeld_coefficient_mJ_per_K2_per_mol_of_atoms": 0.9, "density_g_per_cm3": 3.99, "volume_Å3_per_atom": 22.8, "magnetic_order": "none", "formation_energy_with_spin_orbit_eV_per_atom": -0.106, "band_gap_with_spin_orbit_eV": 0.0, "states_at_fermi_level_with_spin_orbit_per_eV_per_atom": 0.38, "dimensions_of_bonding": 3, "is_polar": false, "nearest_neighbours_Å": {"Mg–In": 3.13, "Mg–Mg": 3.13, "Mg–Bi": 3.18}, "neighbours": {"Mg1": "4 Bi at 3.18 Å and 8 Mg at 3.29 Å", "Mg2": "4 In at 3.14 Å and 8 Mg (4 at 3.15 and 4 at 3.18 Å) [cuboctahedron]", "Mg3": "8 Mg (4 at 3.13 and 4 at 3.15 Å) and 4 In at 3.18 Å [cuboctahedron]", "Mg4": "8 Mg (2 at 3.13, 4 at 3.18 and 2 at 3.29 Å), 2 In at 3.13 Å and 2 Bi at 3.29 Å [cuboctahedron]", "In": "12 Mg (4 at 3.13, 4 at 3.14 and 4 at 3.18 Å) [cuboctahedron]", "Bi": "12 Mg (4 at 3.18 and 8 at 3.29 Å) [cuboctahedron]"}, "lowest_mixture_of_other_formulas": [{"formula": "Mg3In", "space_group": "Pm-3m", "share_of_atoms": 0.667, "formation_energy_eV_per_atom": -0.111, "structure_is_from": "the Materials Project"}, {"formula": "Mg3Bi2", "space_group": "Ia-3", "share_of_atoms": 0.208, "formation_energy_eV_per_atom": -0.324, "structure_is_from": "the Materials Project"}, {"formula": "Mg", "share_of_atoms": 0.125}], "energy_above_that_mixture_meV_per_atom": 29}, "notes_on_the_results": {"notes": ["The relaxed crystal is itself among the listed phases, one from Alexandria.", "No moments survive from a start with parallel spins."]}, "run_times": {"relaxation_and_ground_state": ["The learned potential PET-MAD, first guess at the structure, which DFT may not use (12 atoms): 12 s on 4 vCPUs (AMD EPYC).", "r²SCAN single point, 4 runs (12 atoms): from 8 s (128 k-points, light settings) to 16 s (128 k-points, spin-polarised, light settings) on 4 vCPUs (AMD EPYC), summing to 54 s.", "r²SCAN relaxation (12 atoms, 144 k-points, 4 steps): 9 s on 16 vCPUs (AMD EPYC).", "r²SCAN single point with band energies (12 atoms, 144 k-points, bands at 103 k-points): 12 s on 16 vCPUs (AMD EPYC).", "r²SCAN single point with density of states (12 atoms, 147 k-points, 1,176-point k-mesh for the density of states): 8 s on 16 vCPUs (AMD EPYC).", "r²SCAN+SOC single point with density of states (12 atoms, 147 k-points, 1,176-point k-mesh for the density of states): 28 s on 16 vCPUs (AMD EPYC).", "Together these used 20 vCPU-minutes."]}}